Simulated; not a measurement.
{"formula": "CsBe2(HPO4)(PO4)", "space_group": "P-1", "property": "elastic stiffness", "method": {"name": "r²SCAN, from the stresses under strains of about 1% with the atoms relaxed, at 0 K", "program": "dft", "known_error": "In our tests of r²SCAN on semiconductors and insulators without moments, the bulk modulus was typically 6% from the measured one (167 crystals), and the shear modulus 4%, mostly too high (57)."}, "notes": ["The constants are the independent ones, in Voigt's notation, with x along a and y in the plane of a and b.", "The first three moduli are a polycrystal's, as Hill's means of Reuss's and Voigt's bounds, and they give the sound speeds and the Debye temperature. The hydrostatic bulk modulus is a single crystal's, in the limit of zero pressure. The minimum conductivity is Cahill's estimate of what vibrations alone would carry in the same solid fully disordered, at high temperature, and isn't the crystal's.", "An elastically stable crystal can still have unstable vibrations.", "The remaining notes are on the crystal's structure and ground state.", "The gap in r²SCAN is typically 20 to 30% too narrow, by our tests."], "structure": {"cell": {"a": 4.896, "b": 10.746, "c": 13.047, "alpha": 92.51, "beta": 92.49, "gamma": 91}, "sites": [["Cs", "2i", 0.2337, 0.2445, 0.3292], ["Cs", "2i", 0.2455, 0.7778, 0.1548], ["Be", "2i", 0.1659, 0.4317, 0.0429], ["Be", "2i", 0.2203, 0.9533, 0.8718], ["Be", "2i", 0.2877, 0.3314, 0.6644], ["Be", "2i", 0.316, 0.9351, 0.4626], ["H", "2i", 0.2303, 0.5034, 0.5493], ["H", "2i", 0.3311, 0.7251, 0.845], ["P", "2i", 0.1869, 0.0563, 0.6628], ["P", "2i", 0.2216, 0.6692, 0.457], ["P", "2i", 0.2778, 0.1534, 0.0425], ["P", "2i", 0.326, 0.5209, 0.84], ["O", "2i", 0.0809, 0.3651, 0.568], ["O", "2i", 0.091, 0.0957, 0.1187], ["O", "2i", 0.1106, 0.9733, 0.373], ["O", "2i", 0.1521, 0.517, 0.937], ["O", "2i", 0.1965, 0.288, 0.0218], ["O", "2i", 0.2301, 0.1922, 0.6986], ["O", "2i", 0.2257, 0.4226, 0.7619], ["O", "2i", 0.2591, 0.8014, 0.5029], ["O", "2i", 0.2731, 0.9718, 0.7485], ["O", "2i", 0.2746, 0.0814, 0.939], ["O", "2i", 0.2741, 0.652, 0.7955], ["O", "2i", 0.3112, 0.5884, 0.5501], ["O", "2i", 0.3628, 0.0324, 0.5664], ["O", "2i", 0.3748, 0.4927, 0.1277], ["O", "2i", 0.3972, 0.645, 0.3657], ["O", "2i", 0.4254, 0.8417, 0.9095]], "relaxed_in": "r²SCAN", "starting_structure": "a calculated one from the Materials Project"}, "values": {"bulk_modulus_GPa": 56.2, "shear_modulus_GPa": 42.1, "young_modulus_GPa": 101, "poisson_ratio": 0.2, "elastically_stable": true, "elastic_constants_GPa": {"C11": 103, "C12": 25.9, "C13": 23.9, "C22": 142, "C23": 39.7, "C33": 101, "C44": 46.4, "C55": 50.3, "C66": 34.2, "C14": 0.8, "C15": 8.0, "C16": 4.3, "C24": 16.4, "C25": 5.1, "C26": -1.1, "C34": 12.7, "C35": 4.3, "C36": 2.8, "C45": 2.1, "C46": 3.2, "C56": -1.7}, "density_g_per_cm3": 3.32, "hydrostatic_bulk_modulus_GPa": 54.0, "bulk_modulus_bounds_GPa": [54.0, 58.4], "shear_modulus_bounds_GPa": [40.9, 43.3], "universal_anisotropy_index": 0.37, "bulk_over_shear_modulus": 1.33, "young_moduli_along_x_y_z_GPa": [93.5, 120, 85.4], "linear_compressibilities_along_x_y_z_per_TPa": [7.24, 4.2, 7.07], "longitudinal_sound_speed_km_per_s": 5.82, "transverse_sound_speed_km_per_s": 3.56, "mean_sound_speed_km_per_s": 3.93, "debye_temperature_K": 508, "minimum_lattice_thermal_conductivity_W_per_m_K": 1.4}, "ground_state": {"method": "r²SCAN", "program": "dft", "energy_above_hull_meV_per_atom": 0, "magnetic_order": "none"}, "run_times": {"this_property": ["r²SCAN relaxation in a fixed cell for the elastic constants, 13 runs (56 atoms, 32 k-points): from 30 s to 47 s (both of those: 6 steps) on 16 vCPUs (AMD EPYC), summing to 8.8 min."]}}